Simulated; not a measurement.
{"formula": "MgAuSn", "space_group": "F-43m", "property": "optical response and colour of a metal", "method": {"name": "r²SCAN", "program": "dft", "known_error": "In our tests on 21 metals, its reflectance near 633 nm missed the measured one by 4 percentage points in the median, but by 19 to 28 in copper, TiN and AuAl₂, and in an earlier test by 38 in VN."}, "notes": ["The spectrum is that of independent particles, without local fields or spin–orbit coupling. The free electrons' damping isn't calculated, but taken as 0.1 eV. The transitions between bands are smeared by 0.1 eV, and their lifetimes, which would smooth peaks and dips, are left out.", "A reflectance is a flat surface's at normal incidence, and the colour is that of its mirror reflection in daylight. They and ε are means over polarisations. The film is free-standing and has that mean ε, and the sunlight is AM1.5G. The sphere is far smaller than the wavelength, and a value for a range is a mean over photon energy. The dip is the lowest clear local minimum from 390 to 750 nm, and its place is only rough.", "r²SCAN puts the filled d bands of Au too high, so any transitions from them begin too low, in a true metal by some tenths of an eV.", "The lowest plasmon is taken as the first energy at which ε₁ rises through zero with an ε₂ under 2, or under 5 if that zero is sharp. The strongest peak of energy loss can lie far higher."], "values": {"unscreened_plasma_energy_of_free_electrons_eV": 6.78, "lowest_plasmon_eV": 2.13, "interband_onset_eV": null, "width_of_clear_window_above_plasmon_eV": 0.0, "reflectance_percent": {"450 nm": 39, "550 nm": 17, "633 nm": 62, "650 nm": 68}, "permittivity_at_633_nm": {"ε1": -4.0, "ε2": 3.0}, "dip_in_reflectance": {"wavelength_nm": 560, "reflectance_percent": 17}, "interband_ε2": {"0.5 eV": 21, "0.75 eV": 11, "1 eV": 25, "1.25 eV": 9.8, "1.5 eV": 5.0, "2 eV": 2.3, "3 eV": 22, "5 eV": 5.2}, "plasmonic_quality_−ε1/ε2_at_633_nm": 1.3, "colour_CIELAB": {"L*": 59, "a*": 39, "b*": -15, "C*": 42}, "sunlight_absorbed_by_an_opaque_piece_percent": 34, "daylight_through_a_10_nm_film_percent": 69, "absorption_of_a_small_sphere_in_water_um2_per_um3": {"400 to 700 nm": 21, "700 to 1350 nm": 4.6}, "mean_interband_ε2_from_800_to_2500_nm": 13}, "structure": {"cell": {"a": 6.439}, "sites": [["Mg", "4a", 0, 0, 0], ["Au", "4c", 0.25, 0.25, 0.25], ["Sn", "4b", 0.5, 0.5, 0.5]], "relaxed_in": "r²SCAN", "starting_structure": "a measured one from the Crystallography Open Database"}, "ground_state": {"method": "r²SCAN", "program": "dft", "energy_above_hull_meV_per_atom": 0, "magnetic_order": "none"}, "notes_on_the_results": {"notes": ["With the transitions between bands, the lowest plasmon lies at 2.13 eV, where the mean ε₁ rises through zero and ε₂, with the free electrons' part, is 2.9. With such a loss a zero counts only if its width is under a fifth of its energy, and this one's is 0.28 eV, which depends on the assumed damping.", "Up to 8 eV, the mean ε₂ of the transitions between bands has local peaks of 25 at 1.0 eV and 24 at 3.2 eV. It is already over 1 at 0.3 eV, the lowest energy that is looked at, so no onset is given. It is over 1 at the plasmon, so no clear window, in which it would stay under 1, opens there.", "Between 0.5 and 5 eV, a small sphere of it in water absorbs with its most prominent peak at 1.99 eV, where its cross-section for each volume is 73 μm² per μm³ and ε is −3.2 + 2.9i. By 5 eV that cross-section has risen further, to 101. The sphere's plasmon needs ε₁ near −3.5 and a small ε₂."]}, "run_times": {"this_property": ["r²SCAN single point with independent-particle optics (3 atoms, 1,024 k-points, 20 empty bands): 51 s on 4 vCPUs (Intel Xeon)."]}}